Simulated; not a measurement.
{"formula": "Na2TlPuBr8", "space_group": "P2/m", "property": "relaxed structure and formation energy", "method": {"name": "r²SCAN+rVV10", "program": "dft", "known_error": "On compounds of Pa to Cm in our tests, with or without rVV10, it missed over 50 measured formation enthalpies by 0.07 to 0.08 eV per atom and 147 volumes by 2.2% on average."}, "notes": ["A learned potential took the relaxation's first steps, and DFT finished it. No distortion of lower symmetry was looked for, except any that an order of spins or orbitals brings, so the crystal may be unstable against one.", "The values with spin–orbit coupling rest on a further run, with no atom moved and the spins started along c. All the others leave it out. With Pa to Cm we haven't tested the coupling's effect on the formation energy against measurement, and it can differ much between functionals and between programs.", "The hull is built from a list of measured and predicted phases of these elements, in the same method. Most of those were relaxed by a learned potential and then loosely by DFT, which in a few left the potential's cell as it was.", "In our tests the cohesive energies of Th to Cm missed by up to 1 eV per atom.", "Without spin–orbit coupling, which lowers free atoms of Tl, Pb, Bi and Po, the cohesive energy is too high.", "The density takes Pu's mass number as 244.", "A label such as Br1 counts that element's sites, in the structure's order.", "The formation energy is relative to bcc Na, hcp Tl, distorted δ-Pu (not its usual form, antiferromagnetic in r²SCAN+rVV10, unlike the real metal) and solid Br₂.", "Our list of phases has no other structure of this formula, so none was compared.", "A partly filled 5f shell has several states in r²SCAN, and a calculation can end in one that is up to 0.1 eV per atom above the lowest, with another gap and another ranking of the magnetic orders.", "The moments on plutonium are the spins alone, without the orbital moment, which opposes the spin and is usually as large or larger. The real moments on plutonium, and their order, may be quite different, or they may vanish. With five 5f electrons plutonium's real moment is about 1 μB at most, and with six it is zero, so a larger spin here doesn't mean a larger real moment.", "Plutonium has no stable isotope, so this crystal is radioactive.", "Its gap is called direct or indirect in the zone of the magnetic cell, which is twice as large as the crystal's primitive cell and folds its bands. r²SCAN puts the filled 5f levels of plutonium too high and the empty ones too low, so the real gap may be much wider than r²SCAN's, as it was by 1.5 to 2 eV in our tests of three dioxides.", "With spin–orbit coupling a gap in r²SCAN+rVV10 is usually too narrow, so it needn't be nearer the real one than the gap without.", "r²SCAN+rVV10 can choose the wrong magnetic order, or give one to a crystal that really has none."], "caution": "Some of these results are doubtful; see the notes after them.", "structure": {"cell": {"a": 6.521, "b": 8.64, "c": 6.769, "beta": 93.01}, "sites": [["Na", "2i", 0, 0.2489, 0], ["Tl", "1g", 0.5, 0, 0.5], ["Pu", "1h", 0.5, 0.5, 0.5], ["Br", "2m", 0.2596, 0, 0.1683], ["Br", "2n", 0.2443, 0.5, 0.1543], ["Br", "4o", 0.2623, 0.2441, 0.6523]], "relaxed_in": "r²SCAN+rVV10", "before_relaxation": {"source": "a calculated one from the Alexandria database", "space_group": "P2/m", "cell": {"a": 6.683, "b": 9.352, "c": 6.905, "beta": 95.22}, "sites": [["Na", "2i", 0, 0.2562, 0], ["Tl", "1g", 0.5, 0, 0.5], ["Pu", "1h", 0.5, 0.5, 0.5], ["Br", "2m", 0.1892, 0, 0.1734], ["Br", "2n", 0.2415, 0.5, 0.1655], ["Br", "4o", 0.2801, 0.285, 0.6555]]}}, "values": {"formation_energy_eV_per_atom": -1.394, "energy_above_hull_meV_per_atom": 49, "cohesive_energy_eV_per_atom": 3.08, "band_gap_eV": 0.11, "gap_is_direct": true, "least_direct_gap_eV": 0.11, "density_g_per_cm3": 4.94, "volume_Å3_per_atom": 31.74, "magnetic_order": "antiferromagnetic", "kind_of_order_is_decided_in_this_method": false, "net_moment_μB_per_formula_unit": 0.0, "formation_energy_with_spin_orbit_eV_per_atom": -1.378, "band_gap_with_spin_orbit_eV": 0.0, "dimensions_of_bonding": 3, "is_polar": false, "nearest_neighbours_Å": {"Tl–Br": 2.67, "Pu–Br": 2.8, "Na–Br": 2.86}, "neighbours": {"Na": "6 Br (2 at 2.86, 2 at 2.93 and 2 at 2.98 Å) [NaBr₆ octahedron, angles 81 to 97°]", "Tl": "6 Br (2 at 2.67 and 4 at 2.84 Å) [TlBr₆ octahedron, angles 84 to 96°]", "Pu": "6 Br (2 at 2.80 and 4 at 2.92 Å) [PuBr₆ octahedron, angles 82 to 98°]", "Br1": "1 Tl at 2.67 Å and 2 Na at 2.93 Å", "Br2": "1 Pu at 2.80 Å and 2 Na at 2.86 Å", "Br3": "1 Tl at 2.84 Å, 1 Pu at 2.92 Å and 1 Na at 2.98 Å"}, "lowest_mixture_of_other_formulas": [{"formula": "Na2PuBr6", "space_group": "Pnnm", "share_of_atoms": 0.562, "formation_energy_eV_per_atom": -1.68, "structure_is_from": "Alexandria"}, {"formula": "Tl2PuBr6", "space_group": "P2_1/c", "share_of_atoms": 0.188, "formation_energy_eV_per_atom": -1.346, "structure_is_from": "Alexandria"}, {"formula": "TlBr3", "space_group": "C2/m", "share_of_atoms": 0.167, "formation_energy_eV_per_atom": -0.577, "structure_is_by_analogy": true}, {"formula": "NaBr", "space_group": "Fm-3m", "share_of_atoms": 0.083, "formation_energy_eV_per_atom": -1.8, "structure_is_from": "the Materials Project"}], "energy_above_that_mixture_meV_per_atom": 49}, "notes_on_the_results": {"notes": ["The lowest orders that were compared lie within 1 meV per magnetic atom of each other, so in this method the crystal would order only below about 10 K, if at all, unless other pairs of spins couple more strongly.", "The crystal's relaxation moved far from the starting structure.", "Through its 6 Br, Na shares edges with 2 Na, and corners with 4 Tl and 4 Pu. Through its 6 Br, Tl shares edges with 2 Pu, and corners with 8 Na. Through its 6 Br, Pu shares edges with 2 Tl, and corners with 8 Na.", "The magnetic order is undecided, since the lowest states are too close to rank with confidence.", "With spin–orbit coupling it has no gap, as the valence and conduction bands touch."]}, "run_times": {"relaxation_and_ground_state": ["The learned potential PET-OMat, first guess at the structure, which DFT may not use (12 atoms): 17 s on 4 vCPUs (AMD EPYC).", "r²SCAN+rVV10 single point (12 atoms, 24 k-points, spin-polarised): 1.9 min on 4 vCPUs (Intel Xeon).", "r²SCAN+rVV10 single point, 21 runs (spin-polarised): from 13 s (12 atoms, 64 k-points, light settings) to 2.1 min (24 atoms, 120 k-points) on 16 vCPUs, summing to 16 min.", "r²SCAN+rVV10 relaxation, 2 runs (12 atoms, 96 k-points, spin-polarised): 1.7 min (2 steps) and 8.2 min (15 steps) on 16 vCPUs (Intel Xeon).", "r²SCAN+rVV10 single point with band energies, 3 runs (24 atoms, spin-polarised): from 67 s (16 k-points, bands at 10 k-points) to 4.2 min (120 k-points, bands at 64 k-points) on 16 vCPUs (Intel Xeon), summing to 7.9 min.", "r²SCAN+rVV10+SOC single point with band energies (24 atoms, 16 k-points, bands at 10 k-points): 5.7 min on 16 vCPUs (AMD EPYC).", "Together these used 11 vCPU-hours."]}}